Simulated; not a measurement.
{"formula": "CaAu2O4", "space_group": "I4_1/a", "property": "phonon spectrum", "method": {"name": "harmonic phonons by finite displacements in r²SCAN", "program": "The DFT code for the forces and phonopy 4.13 for the interpolation, with our own scripts for the force constants and sums", "known_error": "In our tests of r²SCAN on insulators without moments, the highest optical frequency at Γ, without any longitudinal shift, was typically 1.3% from the measured one (91 crystals) and the entropy at 298 K 1.2% (62), with nine in ten within about 6 and 4%, but one soft polar mode was 30% too low."}, "notes": ["The force constants are from frozen waves at 4 distinct wavevectors, on a superlattice that is at least 12 Å across.", "The LO–TO splitting is from Born charges and ε∞ found by perturbation theory with r²SCAN.", "The optical frequencies at Γ are without the shift of the longitudinal modes.", "The sums over the modes are given whether or not the crystal survives to each temperature, and leave out anharmonicity and thermal expansion.", "An instability between the calculated wavevectors could be missed, as could a weak one to a uniform strain.", "The Debye temperature is that of a Debye spectrum with the same mean frequency, and can lie far from the usual one, which rests on the sound waves.", "The dispersion's lines are in the reciprocal axes of the conventional cell, and run from Γ up to the wave that doubles the primitive cell. A point with * is interpolated, which is least sure for the lowest branches, and can make a real mode imaginary. At ζ = 0 the longitudinal modes have their shift for that direction.", "Wavevectors q are in the reciprocal axes of the conventional cell.", "The values leave out spin–orbit coupling.", "The remaining notes are on the crystal's structure and ground state.", "The measured crystal that matches it was made under high pressure, and may be only metastable at normal pressure.", "In our tests on compounds of Rh, Ir, Pd, Pt or Au with oxygen or a halogen, the gap in r²SCAN was typically 30 to 50% narrower than HSE06's, which may itself be too wide.", "With spin–orbit coupling a gap in r²SCAN is usually too narrow, so it needn't be nearer the real one than the gap without."], "structure": {"origin_choice": 2, "cell": {"a": 6.012, "c": 10.07}, "sites": [["Ca", "4a", 0, 0.25, 0.125], ["Au", "8d", 0, 0, 0.5], ["O", "16f", 0.1564, 0.0445, 0.3256]], "relaxed_in": "r²SCAN", "starting_structure": "a measured one from the Crystallography Open Database"}, "values": {"has_imaginary_modes": false, "highest_frequency_cm-1": 675, "optical_frequencies_at_gamma_cm-1": [107, 123, 123, 126, 139, 146, 154, 163, 163, 187, 204, 204, 208, 208, 226, 237, 270, 270, 294, 352, 352, 359, 391, 475, 475, 477, 499, 529, 543, 543, 569, 587, 599, 599, 608, 611, 611, 623, 625], "highest_longitudinal_frequency_at_gamma_cm-1": 675, "frequencies_at_zone_boundary_cm-1": {"q = (1/2, 0, 1/2)": [70, 75, 78, 95, 100, 104, 116, 130, 140, 150, 160, 162, 168, 180, 196, 217, 217, 225, 257, 283, 306, 318, 328, 350, 355, 369, 469, 479, 486, 506, 507, 520, 549, 578, 591, 605, 609, 612, 617, 626, 635, 641], "q = (0, 0, 1)": [72, 72, 74, 74, 104, 104, 131, 131, 149, 149, 158, 158, 172, 172, 179, 179, 224, 224, 300, 300, 321, 321, 325, 325, 344, 344, 480, 480, 495, 495, 515, 515, 538, 538, 602, 602, 614, 614, 635, 635, 649, 649], "q = (1/2, 1/2, 0)": [79, 79, 88, 88, 105, 105, 124, 124, 136, 136, 150, 150, 188, 188, 204, 204, 214, 214, 270, 270, 318, 318, 334, 334, 360, 360, 464, 464, 493, 493, 517, 517, 574, 574, 595, 595, 611, 611, 627, 627, 630, 630]}, "dispersion_cm-1": {"(ζ, 0, 0)": {"ζ = 0": [0, 0, 0, 107, 123, 123, 126, 139, 146, 154, 163, 172, 187, 204, 204, 208, 224, 226, 237, 270, 270, 294, 352, 359, 369, 391, 475, 475, 477, 499, 529, 543, 560, 569, 587, 599, 599, 608, 611, 623, 625, 652], "ζ = 1/2*": [60, 66, 94, 94, 100, 107, 114, 121, 134, 156, 158, 162, 180, 186, 198, 215, 215, 217, 266, 281, 299, 309, 340, 345, 360, 370, 472, 475, 483, 484, 525, 533, 552, 571, 598, 598, 607, 614, 623, 629, 629, 636], "ζ = 1": [72, 72, 74, 74, 104, 104, 131, 131, 149, 149, 158, 158, 172, 172, 179, 179, 224, 224, 300, 300, 321, 321, 325, 325, 344, 344, 480, 480, 495, 495, 515, 515, 538, 538, 602, 602, 614, 614, 635, 635, 649, 649]}, "(ζ, ζ, 0)": {"ζ = 0": [0, 0, 0, 107, 123, 123, 126, 139, 146, 154, 163, 172, 187, 204, 204, 208, 224, 226, 237, 270, 270, 294, 352, 359, 369, 391, 475, 475, 477, 499, 529, 543, 560, 569, 587, 599, 599, 608, 611, 623, 625, 652], "ζ = 1/4*": [44, 48, 76, 97, 115, 117, 122, 127, 137, 152, 158, 166, 181, 193, 204, 208, 214, 227, 251, 273, 288, 308, 347, 349, 363, 379, 469, 472, 488, 488, 521, 538, 565, 570, 593, 595, 609, 610, 612, 626, 627, 643], "ζ = 1/2": [79, 79, 88, 88, 105, 105, 124, 124, 136, 136, 150, 150, 188, 188, 204, 204, 214, 214, 270, 270, 318, 318, 334, 334, 360, 360, 464, 464, 493, 493, 517, 517, 574, 574, 595, 595, 611, 611, 627, 627, 630, 630]}, "(0, 0, ζ)": {"ζ = 0": [0, 0, 0, 107, 123, 123, 128, 139, 146, 163, 163, 173, 187, 204, 204, 208, 208, 226, 237, 270, 270, 294, 352, 352, 364, 391, 475, 475, 477, 499, 529, 543, 543, 569, 587, 599, 599, 611, 611, 623, 625, 675], "ζ = 1/2*": [39, 39, 81, 104, 104, 104, 123, 137, 138, 157, 157, 168, 178, 184, 184, 219, 220, 220, 261, 287, 287, 303, 347, 347, 350, 372, 477, 477, 489, 498, 524, 531, 531, 560, 598, 599, 599, 621, 625, 625, 635, 665], "ζ = 1": [72, 72, 74, 74, 104, 104, 131, 131, 149, 149, 158, 158, 172, 172, 179, 179, 224, 224, 300, 300, 321, 321, 325, 325, 344, 344, 480, 480, 495, 495, 515, 515, 538, 538, 602, 602, 614, 614, 635, 635, 649, 649]}}, "density_of_states": {"bin_width_cm-1": 40, "percent_of_modes": [1, 4, 11, 10, 9, 8, 3, 5, 8, 2, 0, 5, 6, 5, 6, 14, 1]}, "mean_frequency_cm-1": 337, "mean_frequency_by_element_cm-1": {"Ca": 191, "Au": 161, "O": 462}, "debye_temperature_of_the_mean_frequency_K": 647, "widest_gap_cm-1": 72, "branch_groups": [{"branches": 26, "range_cm-1": [0, 391], "kinetic_energy_percent": {"Au": 43, "O": 34, "Ca": 23}}, {"branches": 8, "range_cm-1": [463, 580], "kinetic_energy_percent": {"O": 94}}, {"branches": 8, "range_cm-1": [587, 675], "kinetic_energy_percent": {"O": 95}}], "zero_point_energy_meV_per_atom": 62.7, "vibrational_free_energy_meV_per_atom": {"50 K": 62, "100 K": 61, "200 K": 50, "298 K": 32, "600 K": -61, "1000 K": -240}, "vibrational_entropy_J_per_K_mol_atoms": {"50 K": 1.7, "100 K": 5.9, "200 K": 14.3, "298 K": 21.4, "600 K": 36.5, "1000 K": 48.7}, "isochoric_heat_capacity_J_per_K_mol_atoms": {"50 K": 3.7, "100 K": 8.8, "200 K": 15.7, "298 K": 19.4, "600 K": 23.3, "1000 K": 24.3}, "isochoric_specific_heat_at_298_K_J_per_g_K": 0.273, "mean_on_site_force_constant_N_per_m": {"Ca": 92, "Au": 481, "O": 223}, "rms_displacement_along_one_axis_at_298_K_Å": {"Ca": 0.085, "Au": 0.063, "O": 0.081}, "rms_displacement_along_one_axis_at_0_K_Å": {"Ca": 0.049, "Au": 0.027, "O": 0.053}, "rms_displacement_by_axis_at_298_K_Å": {"Ca": {"c": 0.089, "perpendicular to c": 0.083}, "Au": {"c": 0.058, "perpendicular to c": 0.065}, "O": {"c": 0.073, "perpendicular to c": 0.085}}}, "ground_state": {"method": "r²SCAN", "program": "dft", "energy_above_hull_meV_per_atom": 0, "magnetic_order": "none"}, "notes_on_the_results": {"notes": ["The zone's boundary is listed only where a wave doubles the cell. The softest mode there has 89% of its kinetic energy on Au and 10% on O."]}, "run_times": {"this_property": ["r²SCAN single point (14 atoms, 128 k-points): 12 s on 4 vCPUs (AMD EPYC).", "r²SCAN single point, 55 runs: from 11 s (14 atoms, 128 k-points) to 36 s (28 atoms, 64 k-points) on 16 vCPUs (AMD EPYC), summing to 20 min.", "r²SCAN DFPT permittivity and Born charges with their ground state (14 atoms, 75 k-points, further k-points of its own for the field's response): 10 s on 16 vCPUs (AMD EPYC).", "phonopy, phonon spectrum and thermal properties from given force constants (14 atoms): 11 s on 4 vCPUs (Intel Xeon).", "phonopy, phonon density of states from given force constants (14 atoms): 6 s on 4 vCPUs (Intel Xeon).", "phonopy, phonon dispersion from given force constants (14 atoms): 2 s on 4 vCPUs (Intel Xeon).", "Together these used 5.4 vCPU-hours."]}}